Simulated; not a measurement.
{"formula": "EuO", "space_group": "Fm-3m", "property": "the elastic constants, and the bulk, shear and Young's moduli, in a hybrid", "method": {"name": "small strains in a hybrid, starting from the crystal as relaxed in r²SCAN0", "program": "dft", "run_in": "r²SCAN0", "as_run": ["The DFT code strained the relaxed crystal in r²SCAN0. Its stresses aren't corrected for its coarse k-mesh, since r²SCAN may not hold this insulator's state."], "in_general": "The crystal is strained slightly along each independent direction, in the hybrid that relaxed it and its own magnetic order. Each cell's atoms are relaxed on a coarse k-mesh, and r²SCAN's change of stress on a fine one corrects for that, except in a magnetic or correlated insulator, or where a strain nearly closes r²SCAN's gap. The moduli are Hill's means at 0 K. The DFT code relaxes the crystal and each strained cell's atoms, and gives the stresses. Our own scripts combine them and fit the constants."}, "caution": "Some of these results are doubtful; see the notes after them.", "structure": {"cell": {"a": 5.115}, "sites": [["Eu", "4a", 0, 0, 0], ["O", "4b", 0.5, 0.5, 0.5]], "relaxed_in": "r²SCAN0", "starting_structure": "a measured one from the Crystallography Open Database"}, "values": {"bulk_modulus_in_GPa": 100, "shear_modulus_in_GPa": 64, "Young's_modulus_in_GPa": 158}, "notes_on_the_results": {"notes": ["The DFT code strained the relaxed crystal in r²SCAN0. Its stresses aren't corrected for its coarse k-mesh, since r²SCAN may not hold this insulator's state.", "Elastic constants in GPa (atoms relaxed under strains of about 1%): C₁₁ = 204, C₁₂ = 48.8, C₄₄ = 55.9.", "A polycrystal, by Hill's mean: bulk modulus 100 GPa, shear modulus 63.7 GPa, Young's modulus 158 GPa, Poisson's ratio 0.24."]}, "run_times": {"this_calculation": ["r²SCAN0 relaxation in a fixed cell for the elastic constants, 3 runs (2 atoms, 11×11×11 k-mesh, spin-polarised, 1 step): 3.5 to 7.0 min each on 16 vCPUs, summing to 16 min."]}}